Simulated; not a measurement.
{"property": "hyperfine couplings of a paramagnetic defect, as ESR and ENDOR would see them", "host": "α-Al₂O₃", "formula": "Al2O3", "defect": "Ge on a site of Al next to a vacancy of Al", "symbol": "Ge_Al–v_Al", "charge": 0, "spin_S": "1", "method": "Every coupling is calculated by DFT, and not measured, in the plane-wave PAW program VASP 6.6.1 (a patched build), with the tensors as in Szász, Hornos, Marsman and Gali (Phys. Rev. B 88, 075202). Each is under its method's name: the screened hybrid HSE06; DD-PBE0, an unscreened hybrid with a share of 1/ε∞ = 0.322 of exact exchange (with ε∞ from r²SCAN in our DFT code); the meta-GGA r²SCAN; or the GGA PBEsol. With less exact exchange a trapped carrier tends to spread further. The cell has 190 sites, on r²SCAN's lattice from our DFT code, with the Γ point alone, a cutoff of 400 eV and the PAW files Al_GW, Ge_d_GW and O. The starting structure and the spin came from an earlier search over sites, shapes and spins, in r²SCAN and HSE06 in our DFT code. HSE06 relaxed it at that spin, aiming at forces under 0.05 eV/Å. Each method was then made self-consistent at that one structure and spin, from HSE06's orbitals. The contact term includes VASP's perturbative term for the core's polarisation at O, which VASP finds with a GGA's potential in every method. It leaves out the frozen core's polarisation at Al and Ge. No zero-field splitting is given, since this method can't give one for spins on heavier atoms or on separate anions. The calculation is scalar-relativistic, with no spin–orbit coupling, and so has no g shift and no orbital term. It has no vibrations either. Nuclear spins, moments and abundances are from EasySpin's table, after Stone (IAEA INDC(NDS)-0658 and 0650).", "lab_check": "For nuclei other than transition-metal guests' own, the method passed its check against 73 measured couplings of 45 centres: HSE06's median error in a coupling's size was 7%, with 65 within 30%. DD-PBE0's was 7%, r²SCAN's 10% and PBEsol's 19%. HSE06's median error in 16 measured quadrupole couplings' sizes was 8%, and 58 of 71 centres had the point group of their source's model. Signs weren't checked, and many of the measured values were read from abstracts or from others' tables. Another 8 measured centres have no finished calculation.", "known_error": "In tests in HSE06 on a few centres, the largest coupling of the atom with the most spin changed by up to 7% in a cell twice as large (5 centres, in SiC, AlN, Si₃N₄ and HfO₂), by up to 3% with a higher cutoff and finer grids (9 centres), and by under 1% when relaxed further (10). In the first two of those tests, weaker couplings changed by up to 11% and 6%. All of those were at the Γ point. For five more centres in smaller cells of InGaZnO₄, In₂O₃ and ZnO, three of them at a mean-value point, the higher cutoff and finer grids changed none by over 4%. In narrower gaps the spin reaches further, and the errors are larger: for Se⁺ in Si, in PBEsol, 512 sites on a mesh changed the nearest Si's coupling by about 20%, and a weaker one by over a factor of two. Each PAW file was tested on a few small radicals or free ions, against all-electron X2C in PySCF in the same functional, with the coupling's operator by our own code. Each isotope below has VASP's error in a for the worst test with s-like spin, and for the worst with pure p or d spin, whose a comes from polarisation alone, where there was such a test. Those errors are percentages of the all-electron HSE06 value, and a positive one lies on the side away from zero. With p or d spin, much of r²SCAN's and PBEsol's difference from HSE06 in a is this error in the core's treatment, so b and the atoms' spins compare the functionals more fairly. The field gradients weren't tested in that way. Quadrupole couplings of B, Zn, Ga, Ge and In may be somewhat off. Searching 61 defects again, with three times the random moves, found a lower state at 7 of their 183 stable charges (4%).", "definitions": "Couplings are for H = S·A·I, with the state's whole spin S, and include the sign of the isotope's magnetic moment. The isotropic part a is the contact term. The axial part b is half of the dipolar principal value of largest size, so an axial tensor has a + 2b along its axis and a − b across it. At g = 2, 28.0 MHz splits a line by 1 mT. Vzz is the electric field gradient's principal value of largest size, and η is |Vxx − Vyy|/|Vzz|. In the methods other than HSE06, b and Vzz are from the principal values whose axes lie nearest to HSE06's. An atom's spin is the net spin, in electrons, of all the space that is nearer to it than to any other atom, so a vacancy's is shared among its neighbours. The parts by angular momentum are those within its PAW sphere, which misses much of a diffuse orbital and can take in some of a neighbour's. Places are in Å from the defect's middle. They and the axes are in the Cartesian frame of the primitive cell below. A small v is a vacancy.", "notes": ["Another state, with Sz = 0, was relaxed too, and in HSE06 lies 0.01 eV above this one, which is too close to tell which is the ground state. That one has opposed spins, and so is a mixture of spin states, whose own energies usually lie further apart.", "The quadrupole coupling of Al may be somewhat too small, through its PAW file."], "structure_in_HSE06": {"in_words": "One Ge lies on a 6-fold site of Al, with 6 O at 1.84 to 1.95 Å. A 6-fold site of Al is empty, 2.45 Å from the Ge.", "atoms_as_element_x_y_z_spin": ["Ge 0.00 0.00 -1.23 0.00", "O 0.74 -1.34 -0.21 0.00", "O 0.78 1.33 -0.22 0.00", "O -1.54 0.03 -0.19 0.01", "O -0.74 -1.47 -2.27 0.00", "O 1.64 0.10 -2.27 0.00", "O -0.91 1.37 -2.26 0.00", "O 1.75 -0.15 2.12 0.05", "O -1.03 -1.55 2.09 0.79", "O -0.83 1.67 2.09 0.79"]}, "spin_on_all_atoms_by_element": {"HSE06": {"Al": -0.03, "Ge": 0.0, "O": 2.03}, "DD-PBE0": {"Al": -0.03, "Ge": 0.0, "O": 2.03}, "r²SCAN": {"Al": -0.03, "Ge": 0.0, "O": 2.03}, "PBEsol": {"Al": -0.01, "Ge": 0.0, "O": 2.01}}, "isotopes": {"⁷³Ge": {"I": "9/2", "γ/2π_MHz/T": -1.49, "Q_barn": -0.19, "natural_abundance_percent": 7.73, "tests_on_radicals": {"with s-like spin": {"all_electron_a_in_HSE06_MHz": -209, "VASP's_error_percent": {"HSE06": -3, "r²SCAN": -4, "PBEsol": 0}}, "with pure p spin": {"all_electron_a_in_HSE06_MHz": -60.2, "VASP's_error_percent": {"HSE06": -12, "r²SCAN": -18, "PBEsol": 1}}, "VASP's_error_in_b_in_HSE06_percent": -1}}, "¹⁷O": {"I": "5/2", "γ/2π_MHz/T": -5.774, "Q_barn": -0.0256, "natural_abundance_percent": 0.038, "tests_on_radicals": {"with s-like spin": {"all_electron_a_in_HSE06_MHz": -275, "VASP's_error_percent": {"HSE06": 3, "r²SCAN": 15, "PBEsol": 6}}, "with pure p spin": {"all_electron_a_in_HSE06_MHz": -58.8, "VASP's_error_percent": {"HSE06": 5, "r²SCAN": 69, "PBEsol": 19}}, "VASP's_error_in_b_in_HSE06_percent": 2}}, "²⁷Al": {"I": "5/2", "γ/2π_MHz/T": 11.103, "Q_barn": 0.1466, "natural_abundance_percent": 100.0, "tests_on_radicals": {"with s-like spin": {"all_electron_a_in_HSE06_MHz": 640, "VASP's_error_percent": {"HSE06": -1, "r²SCAN": -5, "PBEsol": 0}}, "with pure p spin": {"all_electron_a_in_HSE06_MHz": -118, "VASP's_error_percent": {"HSE06": 4, "r²SCAN": 11, "PBEsol": -4}}, "VASP's_error_in_b_in_HSE06_percent": 0}}}, "about_the_shells": "No symmetry was imposed on the runs. The approximate point group has those of the crystal's operations that keep the nearby atoms within 0.07 Å (0.2 Å in a flexible network, if its bonds match), and the main spins and their couplings within 15%, in HSE06 or on a mesh if one was run. Spins and tensors are averaged over it, since the supercell and its k-point often have less symmetry than the defect. Where they split like nuclei by more than that, the group found is too low. A shell is the nuclei of one element that lie about as far from the defect's middle and whose principal values match within about 5% of the largest, by symmetry or by chance. Its values are their mean, and its place, neighbours and axis are those of one of them. Only the defect's own atoms, those with the most spin and the most strongly coupled are given, and none that lies nearly as close to the defect's image in the next cell. The values are for one frozen structure, whose spin can be gathered on fewer atoms than ESR finds. A real centre that hops or tunnels between like distortions shows their average, and one on another of the host's sites may differ.", "approximate_point_group": "C1", "shells": [{"nucleus": "⁷³Ge", "count": 1, "role": "the defect's own", "place_Å": "0.00 0.00 -1.23", "from_the_nearest_atom_with_the_most_spin_Å": 3.81, "neighbours": "6 O at 1.84 to 1.95 Å", "spin_on_each_atom": {"HSE06": 0.0, "DD-PBE0": 0.0, "r²SCAN": 0.0, "PBEsol": 0.0}, "isotropic_a_MHz": {"HSE06": 0.21, "DD-PBE0": 0.17, "r²SCAN": 0.38, "PBEsol": 0.54}, "axial_b_MHz": {"HSE06": -0.03, "DD-PBE0": -0.03, "r²SCAN": -0.03, "PBEsol": -0.02}, "principal_values_in_HSE06_MHz": [0.25, 0.23, 0.14], "quadrupole_coupling_eQVzz/h_MHz": {"HSE06": -7.96, "DD-PBE0": -8.24, "r²SCAN": -7.26, "PBEsol": -6.8}, "η_in_HSE06": 0.56}, {"nucleus": "¹⁷O", "count": 2, "role": "the one with the most spin in HSE06", "place_Å": "-1.03 -1.55 2.09", "neighbours": "3 Al at 1.87 to 1.94 Å", "spin_on_each_atom": {"HSE06": 0.791, "DD-PBE0": 0.828, "r²SCAN": 0.706, "PBEsol": 0.595}, "spin_in_its_sphere_in_HSE06": {"s": 0.012, "p": 0.647}, "isotropic_a_MHz": {"HSE06": -25.9, "DD-PBE0": -29.0, "r²SCAN": -46.1, "PBEsol": -14.0}, "core's_part_of_a_in_HSE06_MHz": 51.5, "axial_b_MHz": {"HSE06": -61.4, "DD-PBE0": -63.9, "r²SCAN": -55.5, "PBEsol": -45.8}, "principal_values_in_HSE06_MHz": [-149, 35.6, 35.4], "axis_of_b_in_HSE06": "0.62 0.79 0.02", "quadrupole_coupling_eQVzz/h_MHz": {"HSE06": -13.2, "DD-PBE0": -13.9, "r²SCAN": -11.4, "PBEsol": -8.8}, "η_in_HSE06": 0.22}, {"nucleus": "¹⁷O", "count": 2, "place_Å": "-0.74 3.97 2.07", "from_the_nearest_atom_with_the_most_spin_Å": 2.3, "neighbours": "4 Al at 1.86 to 2.04 Å", "spin_on_each_atom": {"HSE06": 0.129, "DD-PBE0": 0.117, "r²SCAN": 0.135, "PBEsol": 0.144}, "spin_in_its_sphere_in_HSE06": {"s": 0.005, "p": 0.114}, "isotropic_a_MHz": {"HSE06": -15.7, "DD-PBE0": -16.8, "r²SCAN": -17.5, "PBEsol": -11.0}, "core's_part_of_a_in_HSE06_MHz": 9.2, "axial_b_MHz": {"HSE06": -11.3, "DD-PBE0": -10.4, "r²SCAN": -11.7, "PBEsol": -11.8}, "principal_values_in_HSE06_MHz": [-38.3, -4.47, -4.38], "axis_of_b_in_HSE06": "0.06 0.99 -0.12", "quadrupole_coupling_eQVzz/h_MHz": {"HSE06": 3.26, "DD-PBE0": 3.17, "r²SCAN": 3.16, "PBEsol": 3.14}, "η_in_HSE06": 0.68}, {"nucleus": "¹⁷O", "count": 1, "place_Å": "1.75 -0.15 2.12", "from_the_nearest_atom_with_the_most_spin_Å": 3.11, "neighbours": "3 Al at 1.77 to 1.85 Å", "spin_on_each_atom": {"HSE06": 0.054, "DD-PBE0": 0.034, "r²SCAN": 0.127, "PBEsol": 0.176}, "spin_in_its_sphere_in_HSE06": {"s": 0.002, "p": 0.048}, "isotropic_a_MHz": {"HSE06": -5.76, "DD-PBE0": -4.66, "r²SCAN": -12.0, "PBEsol": -8.85}, "core's_part_of_a_in_HSE06_MHz": 3.82, "axial_b_MHz": {"HSE06": -4.6, "DD-PBE0": -3.0, "r²SCAN": -10.2, "PBEsol": -13.4}, "principal_values_in_HSE06_MHz": [-14.9, -1.42, -0.9], "axis_of_b_in_HSE06": "1.00 -0.05 -0.02", "quadrupole_coupling_eQVzz/h_MHz": {"HSE06": -1.79, "DD-PBE0": -2.0, "r²SCAN": -0.97, "PBEsol": -0.41}, "η_in_HSE06": 0.89}, {"nucleus": "²⁷Al", "count": 1, "place_Å": "-2.41 -1.38 3.44", "from_the_nearest_atom_with_the_most_spin_Å": 1.93, "neighbours": "6 O at 1.82 to 2.00 Å", "spin_on_each_atom": {"HSE06": -0.006, "DD-PBE0": -0.007, "r²SCAN": -0.006, "PBEsol": -0.003}, "spin_in_its_sphere_in_HSE06": {"s": -0.003, "p": -0.004, "d": -0.001}, "isotropic_a_MHz": {"HSE06": -11.9, "DD-PBE0": -12.2, "r²SCAN": -10.4, "PBEsol": -9.15}, "axial_b_MHz": {"HSE06": 0.64, "DD-PBE0": 0.68, "r²SCAN": 0.51, "PBEsol": 0.41}, "principal_values_in_HSE06_MHz": [-12.7, -12.4, -10.6], "axis_of_b_in_HSE06": "0.79 0.22 -0.57", "quadrupole_coupling_eQVzz/h_MHz": {"HSE06": 3.36, "DD-PBE0": 3.39, "r²SCAN": 3.27, "PBEsol": 3.4}, "η_in_HSE06": 0.58}, {"nucleus": "²⁷Al", "count": 1, "place_Å": "0.02 2.77 3.44", "from_the_nearest_atom_with_the_most_spin_Å": 1.94, "neighbours": "6 O at 1.82 to 1.99 Å", "spin_on_each_atom": {"HSE06": -0.006, "DD-PBE0": -0.007, "r²SCAN": -0.006, "PBEsol": -0.003}, "spin_in_its_sphere_in_HSE06": {"s": -0.003, "p": -0.004, "d": -0.001}, "isotropic_a_MHz": {"HSE06": -11.3, "DD-PBE0": -11.6, "r²SCAN": -9.9, "PBEsol": -8.82}, "axial_b_MHz": {"HSE06": 0.63, "DD-PBE0": 0.68, "r²SCAN": 0.5, "PBEsol": 0.41}, "principal_values_in_HSE06_MHz": [-11.9, -11.9, -10.0], "axis_of_b_in_HSE06": "0.33 0.77 0.54", "quadrupole_coupling_eQVzz/h_MHz": {"HSE06": 3.37, "DD-PBE0": 3.39, "r²SCAN": 3.31, "PBEsol": 3.46}, "η_in_HSE06": 0.55}, {"nucleus": "²⁷Al", "count": 2, "place_Å": "-2.46 1.37 2.95", "from_the_nearest_atom_with_the_most_spin_Å": 1.87, "neighbours": "6 O at 1.84 to 1.99 Å", "spin_on_each_atom": {"HSE06": -0.004, "DD-PBE0": -0.004, "r²SCAN": -0.005, "PBEsol": -0.003}, "spin_in_its_sphere_in_HSE06": {"s": -0.002, "p": -0.004}, "isotropic_a_MHz": {"HSE06": -9.79, "DD-PBE0": -10.0, "r²SCAN": -9.53, "PBEsol": -8.21}, "axial_b_MHz": {"HSE06": 0.65, "DD-PBE0": 0.67, "r²SCAN": 0.53, "PBEsol": 0.47}, "principal_values_in_HSE06_MHz": [-10.6, -10.3, -8.49], "axis_of_b_in_HSE06": "0.89 0.12 -0.44", "quadrupole_coupling_eQVzz/h_MHz": {"HSE06": -1.97, "DD-PBE0": -2.05, "r²SCAN": -1.76, "PBEsol": -1.78}, "η_in_HSE06": 0.39}, {"nucleus": "²⁷Al", "count": 2, "place_Å": "-2.35 -1.31 0.69", "from_the_nearest_atom_with_the_most_spin_Å": 1.94, "neighbours": "6 O at 1.79 to 2.04 Å", "spin_on_each_atom": {"HSE06": -0.006, "DD-PBE0": -0.006, "r²SCAN": -0.006, "PBEsol": -0.004}, "spin_in_its_sphere_in_HSE06": {"s": -0.002, "p": -0.003, "d": -0.001}, "isotropic_a_MHz": {"HSE06": -7.96, "DD-PBE0": -8.09, "r²SCAN": -7.46, "PBEsol": -7.08}, "axial_b_MHz": {"HSE06": 0.68, "DD-PBE0": 0.71, "r²SCAN": 0.56, "PBEsol": 0.49}, "principal_values_in_HSE06_MHz": [-8.75, -8.53, -6.61], "axis_of_b_in_HSE06": "0.68 0.07 0.73", "quadrupole_coupling_eQVzz/h_MHz": {"HSE06": -2.81, "DD-PBE0": -2.97, "r²SCAN": -2.42, "PBEsol": -2.11}, "η_in_HSE06": 0.88}], "agreement_between_methods": {"about": "Each is against HSE06. The overlap is 1 − Σ|s − s′|/Σ(|s| + |s′|) over all atoms, and is 1 where their spins are the same. The counts and the mean are over the shells above that have a principal value of 5 MHz or more in HSE06, and the mean is of the changes' sizes, in the principal value whose axis lies nearest to that of HSE06's largest.", "DD-PBE0": {"overlap_of_the_atoms'_spins": 0.96, "shells_with_the_same_sign_of_a": "7 of 7", "same_strongest_shell": true, "mean_change_in_the_largest_principal_value_percent": 7}, "r²SCAN": {"overlap_of_the_atoms'_spins": 0.92, "shells_with_the_same_sign_of_a": "7 of 7", "same_strongest_shell": true, "mean_change_in_the_largest_principal_value_percent": 24}, "PBEsol": {"overlap_of_the_atoms'_spins": 0.81, "shells_with_the_same_sign_of_a": "7 of 7", "same_strongest_shell": true, "mean_change_in_the_largest_principal_value_percent": 36}}, "host_crystal": {"space_group": "R-3c", "primitive_cell_Å": ["-4.7596 0.0000 0.0000", "2.3798 -4.1219 0.0000", "-2.3798 1.3740 4.3321"], "supercell_matrix": [[-2, -3, -1], [0, 2, -1], [3, 0, -1]], "nearest_image_Å": 12.7}, "run_times": ["a rough start in PBEsol or PBEsol+U, an HSE06 relaxation, and the couplings in HSE06 and then in the three other methods, in VASP (189 atoms): 3,637 s on 16 vCPUs (AMD EPYC).", "a rough start in PBEsol or PBEsol+U and an HSE06 relaxation of the other state, in VASP (189 atoms): 1,266 s on 16 vCPUs (Intel Xeon)."]}